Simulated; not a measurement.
{"formula": "La3In5", "space_group": "Cmcm", "property": "surface energy and work function", "of": {"face": "(0 0 1)", "terminations": ["half a plane of In, with 2 La at 0.58 Å beneath it as cut", "half a plane of In, with LaIn3 at 2.10 Å beneath it as cut"]}, "method": {"name": "r²SCAN on a slab", "program": "dft", "known_error": "In our r²SCAN tests, work functions were 0.2 eV too low on average and up to 0.7 (37 faces of 16 crystals), and five elements' mean surface energies within 21% of measurement; compounds' are untested."}, "notes": ["The surface stress is rough: in our test on one face of a metal, it went from 0.8 to 1.9 N/m with the mesh and the thickness.", "The cut leaves half of one plane on each side, and a face that ends in a whole plane can have very different values.", "The cut breaks 22.6 La–In (3.29 to 3.64 Å) and 4.5 In–In (3.02 to 3.45 Å) bonds per nm², for the two new faces together.", "The slab's two sides differ, so its energy and stress are their means, and any pair of numbers is in the order of the terminations.", "The slab is bare and stoichiometric. A learned potential (PET-OMat) chose its cut and starting positions, from which r²SCAN relaxed it, with its middle held. A reconstruction may have been missed, and no other thickness was tried."], "values": {"mean_surface_energy_J_per_m2": 1.03, "work_function_eV": [3.05, 3.75], "mean_tensile_surface_stress_averaged_over_directions_N_per_m": 0.5, "outer_atoms_move_out_from_slab_middle_A": [{"In": -0.14}, {"In": -0.37}]}, "structure": {"cell": {"a": 10.422, "b": 8.487, "c": 10.71}, "sites": [["La", "4c", 0, 0.1369, 0.25], ["La", "8e", 0.2968, 0, 0], ["In", "4c", 0, 0.5195, 0.25], ["In", "8f", 0, 0.1919, 0.5538], ["In", "8g", 0.2069, 0.7896, 0.25]], "relaxed_in": "r²SCAN", "starting_structure": "a calculated one from the Open Quantum Materials Database", "slab": {"atoms": 32, "thickness_A": 10.7, "surface_cell": {"a": 8.49, "b": 10.42, "gamma": 90.0}}}, "ground_state": {"method": "r²SCAN", "program": "dft", "energy_above_hull_meV_per_atom": 0, "magnetic_order": "none"}, "notes_on_the_results": {"notes": ["Another cut of this face gives 0.95 J/m², as the mean of its two sides."]}, "run_times": {"this_property": ["The learned potential PET-OMat, first guess at the structure, which DFT may not use (16 atoms): 7 s on 4 vCPUs (Intel Xeon).", "The learned potential PET-OMat, screening and relaxations of candidate slabs, 3 runs (at most 112 atoms): from 37 s (1 face) to 5.0 min (14 faces) on 16 vCPUs (AMD EPYC), summing to 6.7 min.", "r²SCAN relaxation in a fixed cell, 6 runs (cell with vacuum): from 30 s (16 atoms, 36 k-points, 5 steps) to 2.4 min (32 atoms, 20 k-points, 6 steps) on 16 vCPUs (AMD EPYC), summing to 7.8 min.", "r²SCAN single point, 10 runs: from 27 s (16 atoms, 567 k-points) to 92 s (32 atoms, 42 k-points, cell with vacuum) on 16 vCPUs (AMD EPYC), summing to 10 min.", "Together these used 6.6 vCPU-hours.", "These runs were for 6 cuts of its faces together."]}}